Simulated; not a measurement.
{"formula": "Na2Co(SeO4)2·2H2O", "space_group": "P-1", "property": "electronic permittivity and Born charges", "method": {"name": "HSE06 perturbation theory, with the ions held, on the structure from r²SCAN+U (U = 2.3 eV on Co), in its magnetic order", "program": "dft", "known_error": "In our tests of HSE06 on 15 magnetic insulators, beside four in which it gave no value or didn't finish, the electronic permittivity was typically 6% from the measured one, and no crystal's mean error was much over 10%, except in two compounds of Eu, whose values were 20 and 51% too high, but no tested crystal was molecular or hydrogen-bonded."}, "notes": ["The indices and the reflectance, at normal incidence, hold well below the gap and above the vibrations, and the polarisability is by Clausius and Mossotti's relation. A single permittivity is a mean over directions, and the single index and the reflectance follow from the mean electronic permittivity. The principal indices are listed lowest first, and the birefringence is their spread.", "Tensors have x along a and y in the plane of a and b, and a Born tensor is that of the atom at its site's listed position, with a row for each direction of the field. An element's sites are numbered in the structure's order.", "The structure's stability wasn't tested in HSE06.", "The remaining notes are on the crystal's structure and ground state.", "In our tests on oxides, the gap in r²SCAN with a U missed measured ones by 0.5 eV on average, and was about as often too wide as too narrow.", "r²SCAN+U can choose the wrong magnetic order, or give one to a crystal that really has none."], "values": {"electronic_permittivity": 2.65, "refractive_index": 1.63, "principal_refractive_indices": [1.596, 1.634, 1.651], "birefringence": 0.055, "reflectance_below_the_gap": 0.057, "electronic_polarisability_Å3_per_formula_unit": 17.3, "electronic_permittivity_tensor": [[2.67, 0.02, -0.01], [0.02, 2.64, 0.09], [-0.01, 0.09, 2.64]], "born_charges_e": [{"site": "Na", "mean": 1.18, "tensor": [[1.14, 0.02, 0], [-0.01, 1.25, -0.1], [-0.08, -0.12, 1.14]]}, {"site": "Co", "mean": 2.26, "tensor": [[2.77, -0.21, -0.28], [-0.01, 1.84, -0.03], [0.12, 0.32, 2.16]]}, {"site": "H1", "mean": 0.71, "tensor": [[0.52, 0.27, 0], [0.49, 1.28, -0.22], [0.03, -0.12, 0.33]]}, {"site": "H2", "mean": 0.69, "tensor": [[0.4, -0.03, 0.04], [0, 0.63, 0.5], [0.08, 0.48, 1.06]]}, {"site": "Se", "mean": 3.25, "tensor": [[3.37, 0.11, 0.22], [-0.21, 3.14, 0.48], [-0.11, 0.22, 3.25]]}, {"site": "O1", "mean": -1.23, "tensor": [[-0.92, -0.08, -0.03], [-0.26, -1.43, 0.04], [-0.08, -0.04, -1.34]]}, {"site": "O2", "mean": -1.46, "tensor": [[-2.0, 0.05, 0.47], [0.12, -1.15, -0.15], [0.41, -0.15, -1.23]]}, {"site": "O3", "mean": -1.56, "tensor": [[-1.09, 0.01, 0.06], [0.06, -2.06, -0.54], [0.18, -0.58, -1.52]]}, {"site": "O4", "mean": -1.27, "tensor": [[-1.01, -0.04, -0.03], [0.02, -1.46, 0.26], [0.04, 0.33, -1.33]]}, {"site": "O5", "mean": -1.44, "tensor": [[-1.8, -0.2, -0.58], [-0.22, -1.1, -0.25], [-0.5, -0.19, -1.43]]}]}, "structure": {"cell": {"a": 5.526, "b": 5.939, "c": 7.172, "alpha": 108.56, "beta": 98.63, "gamma": 107.51}, "sites": [["Na", "2i", 0.3442, 0.7186, 0.2504], ["Co", "1a", 0, 0, 0], ["H", "2i", 0.0807, 0.1554, 0.7012], ["H", "2i", 0.14, 0.1218, 0.3905], ["Se", "2i", 0.3289, 0.6663, 0.7601], ["O", "2i", 0.0695, 0.9584, 0.2721], ["O", "2i", 0.0787, 0.6626, 0.8647], ["O", "2i", 0.2843, 0.3656, 0.6281], ["O", "2i", 0.3509, 0.8314, 0.6167], ["O", "2i", 0.4023, 0.228, 0.0489]], "relaxed_in": "r²SCAN+U (U = 2.3 eV on Co)", "starting_structure": "a measured one from the Crystallography Open Database"}, "ground_state": {"method": "r²SCAN+U", "program": "dft", "energy_above_hull_meV_per_atom": 0, "magnetic_order": "antiferromagnetic"}, "run_times": {"this_property": ["HSE06 single point (38 atoms, 8 k-points, spin-polarised): 9.1 min on 16 vCPUs (AMD EPYC).", "HSE06 DFPT permittivity and Born charges with their ground state (38 atoms, 8 k-points, further k-points of its own for the field's response, spin-polarised): 6.2 min on 32 vCPUs (AMD EPYC).", "Together these used 5.8 vCPU-hours."]}}